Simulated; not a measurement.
{"formula": "CrTiSbO6", "space_group": "P4_2nm", "property": "magnetocrystalline anisotropy and orbital moments", "method": {"name": "r²SCAN with spin–orbit coupling, in the projected form, by second variation, without the spins' canting", "program": "dft", "known_error": "On insulators with first-row d³ or high-spin d⁵ ions in our tests, it missed the measured anisotropy by up to 0.35 meV per magnetic atom. On eight of those in the DFT code, second variation missed by up to 0.13 meV, which was half of that crystal's measured value, and gave the wrong sign for one with a tiny anisotropy. r²SCAN has no unique form for spins that can tilt. On 60 random magnets with small cells, in the DFT code but with older PAW data and coarser k-meshes, the spin–orbit part in its multicollinear form, which we trust less, differed from the projected form's by a median of 21%, and had the other sign for 6."}, "notes": ["Spin–orbit coupling is added to the collinear state by second variation. In r²SCAN the spin moments within atomic spheres are Cr ±2.40 μB. This calculation leaves out the U, so its moments and gap differ from the ground state's. Without spin–orbit coupling, and on a rough k-mesh, the gap is about 1.6 eV.", "The anisotropy is for 0 K, and includes the dipolar energy. We haven't tested the orbital moments against measurements.", "The remaining notes are on the crystal's structure and ground state.", "In our tests on oxides, the gap in r²SCAN with a U missed measured ones by 0.5 eV on average, and was about as often too wide as too narrow.", "r²SCAN+U can choose the wrong magnetic order, or give one to a crystal that really has none."], "caution": "Some of these results are doubtful; see the notes after them.", "structure": {"cell": {"a": 4.607, "c": 9.083}, "sites": [["Cr", "2a", 0, 0, 0], ["Ti", "2a", 0, 0, 0.3299], ["Sb", "2a", 0, 0, 0.6663], ["O", "4c", 0.1941, 0.1941, 0.4986], ["O", "4c", 0.1945, 0.1945, 0.1693], ["O", "4c", 0.1961, 0.1961, 0.8324]], "relaxed_in": "r²SCAN+U (U = 1 eV on Cr and 1.4 eV on Ti)", "starting_structure": "a calculated one from the Materials Project"}, "values": {"anisotropy_constant_MJ_per_m3": -0.059, "anisotropy_energy_meV_per_magnetic_atom": -0.036, "easy_plane_at_right_angles_to": "c", "direction_is_clear_of_the_known_error": false, "orbital_moments_μB": {"spins along c": {"Cr": -0.024}, "spins along a": {"Cr": -0.026}}}, "ground_state": {"method": "r²SCAN+U", "program": "dft", "energy_above_hull_meV_per_atom": 2, "magnetic_order": "antiferromagnetic"}, "notes_on_the_results": {"notes": ["In the calculated order, spins are opposed in all of the Cr–Cr pairs at 4.61 Å and in half at 5.59 Å. The real crystal's pattern can be another.", "The spins come out lying in the plane at right angles to c. Along c they cost 0.0355 meV per magnetic atom more, so K = −0.059 MJ/m³. K is less than semilocal functionals usually miss by in an insulator, so which direction is easier isn't settled.", "In meV per magnetic atom, the energy along a less that along c is made of −0.046 from spin–orbit coupling in second variation and +0.010 from the dipolar fields between the atoms (without a sample's shape). Half the change in each element's spin–orbit energy is Cr −0.043, Ti +0.000, Sb +0.000, O −0.002. That splits what two elements cause together equally between them, and would add up to the first part if second order were exact.", "Orbital moments are means over a site's atoms, projected on orthogonalised (Löwdin) atomic orbitals, in second variation, and positive where parallel to the atom's spin.", "The dipolar part is summed over the spin density of the run without spin–orbit coupling. It leaves out each atom's field on itself, taking an atom to be all the points that lie nearest to it. With touching spheres as the atoms, it would be +0.005 meV per magnetic atom, in place of +0.010.", "In its projected form, r²SCAN sees the spin density only along the direction that is being tested, so a tilt of the spins away from that direction has no exchange field. Symmetry lets the spins cant when they lie along some of these directions. The projected form leaves out the energy of that canting, which can exceed the whole anisotropy, and reverse its sign. Second variation in the multicollinear form, which includes canting but can also give an ion a false anisotropy, above all one of spin ½, would make the whole energy along a less that along c −0.040 meV per magnetic atom, in place of −0.036.", "The finest k-mesh has 256 points, with a smearing of 0.05 eV. The directions are compared by their free energies at that smearing. The PAW data and the cutoff, of 594 eV, are the defaults of the DFT code."]}, "run_times": {"this_property": ["r²SCAN single point (36 atoms, 32 k-points, spin-polarised): 43 s on 8 vCPUs (Intel Xeon).", "NumPy and SciPy, dipolar sum over the spin density: 46 s on 8 vCPUs (Intel Xeon).", "r²SCAN single point with force-theorem magnetic anisotropy, continued from the converged state, 3 runs (36 atoms, 32 k-points, spin-polarised): from 1.8 min to 6.8 min (256-point k-mesh for the non-self-consistent bands) on 8 vCPUs (Intel Xeon), summing to 15 min.", "Together these used 2.2 vCPU-hours."]}}